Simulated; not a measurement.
{"formula": "NaNdS2", "space_group": "R-3m", "property": "effective masses", "method": {"name": "r²SCAN without spin–orbit coupling or phonons, as the bare bands' conductivity masses, averaged over each edge's carriers at 300 K", "program": "Our DFT code and BoltzTraP2 26.3.1", "known_error": "We have no test with 4f electrons in the core, and in our tests against HSE06 with spin–orbit coupling, r²SCAN's mean masses were 8% off for the electrons of 12 semiconductors and 13% off for the holes of nine, which were mostly too light."}, "notes": ["A carrier's mass is the harmonic mean over directions.", "The distance to the next band is the least at one k-point, among the states within 0.1 eV of the edge.", "Real 4f levels, which are left out, can lie within the gap, and then take the place of a band edge.", "Coordinates of k are in the reciprocal axes of the conventional cell.", "The remaining notes are on the crystal's structure and ground state.", "Nd is calculated as trivalent, with its 4f electrons held in the core, so their moment and levels are left out. Its PAW file is pslibrary's, regenerated with an added f projector that was set by agreement with VASP.", "The gap in r²SCAN is usually too narrow, but the 4f levels that are left out, above all Pr's and Tb's, can really lie inside a wide gap, and make the real one narrower still."], "caution": "The crystal's structure or ground state is in some doubt; see the notes after the results.", "structure": {"cell": {"a": 4.123, "c": 19.941}, "sites": [["Na", "3a", 0, 0, 0], ["Nd", "3b", 0, 0, 0.5], ["S", "6c", 0, 0, 0.2452]], "relaxed_in": "r²SCAN", "starting_structure": "a calculated one from the Materials Project"}, "values": {"electron_mass_mₑ": 0.55, "electron_masses_by_direction_mₑ": {"in the ab plane": 0.5, "along c": 0.68}, "electron_density_of_states_mass_mₑ": 1.3, "effective_density_of_conduction_states_at_300_K_per_cm3": 3.9e+19, "conduction_bottom_at": "zone-boundary point k = (0, 0.5, 1)", "distance_to_the_next_conduction_band_eV": 2.56, "hole_mass_mₑ": 1.4, "hole_masses_by_direction_mₑ": {"in the ab plane": 2.1, "along c": 0.89}, "hole_density_of_states_mass_mₑ": 4.3, "effective_density_of_valence_states_at_300_K_per_cm3": 2.2e+20, "valence_top_at": "near k = (0.05, 0.07, 0.06)", "distance_to_the_next_valence_band_eV": 0.0}, "ground_state": {"method": "r²SCAN", "program": "our DFT code", "energy_above_hull_meV_per_atom": 0, "magnetic_order_without_4f_moments": "none"}, "notes_on_the_results": {"notes": ["The remaining notes are on the crystal's structure and ground state.", "Only estimates put some other structures of this formula higher, so one may still be lower. They rest partly on a stored DFT result in VASP's r²SCAN, shifted by a fit to the scale of our DFT code's r²SCAN, and partly on a structure that a learned potential relaxed, and DFT didn't."]}, "run_times": {"this_property": ["Our DFT code, r²SCAN single point with band energies, 7 runs (4 atoms, 108 k-points): from 5 s (bands at 58 k-points) to 9 s (bands at 320 k-points) on 4 vCPUs (AMD EPYC), summing to 51 s.", "BoltzTraP2, band interpolation and Boltzmann transport (4 atoms, 4 bands, 736 irreducible k-points): 32 s on 4 vCPUs (Intel Xeon).", "Together these used 5.5 vCPU-minutes."]}}